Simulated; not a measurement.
{"formula": "Ta4Ge2C", "space_group": "Pbam", "property": "plasma frequency and Fermi velocity", "method": {"name": "r²SCAN", "program": "The DFT code and BoltzTraP2 26.3.1", "known_error": "In our tests on 28 metals, its plasma frequencies missed the measured ones by 13% in the median and were mostly too high, most of all in the magnets Fe and FeSn, at 1.7 and 2.6 times the measured."}, "notes": ["BoltzTraP2 interpolated the bands from 1125 irreducible k-points. The sums over the Fermi surface are at 300 K, without spin–orbit coupling. The plasma frequency is Drude's, unscreened. All electrons are taken to have one mean free path λ, which isn't calculated. Correlations that make electrons heavier are left out."], "values": {"plasma_frequency_eV": 3.47, "rms_fermi_velocity_1e5_m_per_s": 4.44, "resistivity_times_mean_free_path_1e-16_ohm_m2": 19.8, "lowest_plasma_frequency_eV": 3.1, "highest_plasma_frequency_eV": 4.03, "resistivity_times_mean_free_path_along_best_axis_1e-16_ohm_m2": 16.4, "resistivity_times_mean_free_path_along_worst_axis_1e-16_ohm_m2": 23.6}, "structure": {"cell": {"a": 6.895, "b": 9.8, "c": 3.241}, "sites": [["Ta", "4g", 0.1866, 0.0755, 0], ["Ta", "4h", 0.1339, 0.7994, 0.5], ["Ge", "4g", 0.0717, 0.3588, 0], ["C", "2b", 0, 0, 0.5]], "relaxed_in": "r²SCAN", "starting_structure": "a calculated one from the Alexandria database"}, "ground_state": {"method": "r²SCAN", "program": "dft", "energy_above_hull_meV_per_atom": 55, "magnetic_order": "none"}, "notes_on_the_results": {"notes": ["The plasma frequency is 4.03 eV along b, 3.19 along c and 3.10 along a, with a root mean square of 3.47. On their own k-mesh, these sums have 0.36 states per eV and atom at the Fermi level.", "The resistivity times λ is 16.4 × 10⁻¹⁶ Ω m² along b, 20.7 along c and 23.6 along a, with a harmonic mean of 19.8."]}, "run_times": {"this_property": ["r²SCAN single point with band energies, 7 runs (14 atoms, 216 k-points): from 11 s (bands at 72 k-points) to 44 s (bands at 1,125 k-points) on 16 vCPUs (AMD EPYC), summing to 2.6 min.", "BoltzTraP2, band interpolation and Boltzmann transport, 4 runs (14 atoms): from 4 s (8 bands, 72 irreducible k-points) to 10 s (10 bands, 1,125 irreducible k-points) on 4 vCPUs (AMD EPYC), summing to 22 s.", "Together these used 43 vCPU-minutes."]}}